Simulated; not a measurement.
{"formula": "RbAuF4", "space_group": "I4/mcm", "property": "infrared spectrum", "method": {"name": "r²SCAN, from the harmonic vibrations at Γ and the Born charges", "program": "dft", "known_error": "In our tests of r²SCAN on 200 measured infrared and Raman lines of 41 crystals, half of the frequencies were within 1.6% and nine in ten within 7%, soft ones worst, but no intensity was compared with a measurement."}, "notes": ["By symmetry, the optical modes are 2A1g + B1g + 2B2g + 4Eg, seen in Raman spectra alone; 3A2u + 5Eu, seen in infrared spectra alone; and A1u + 2A2g + 3B1u + B2u, seen in neither.", "Only a few kinds of bond are examined in naming a mode's motion, so it may also stretch others.", "The lines are at their harmonic, transverse frequencies. Stability away from Γ wasn't calculated. Intensities are areas, averaged over directions and for a mole of the formula as it's written. A relative one has the largest as 100, and is null where symmetry forbids the line. Brackets give the direction of the field that is absorbed. Only the main shares of the kinetic energy are given.", "The values leave out spin–orbit coupling.", "The remaining notes are on the crystal's structure and ground state.", "In our tests on compounds of Rh, Ir, Pd, Pt or Au with oxygen or a halogen, the gap in r²SCAN was typically 30 to 50% narrower than HSE06's, which may itself be too wide.", "With spin–orbit coupling a gap in r²SCAN is usually too narrow, so it needn't be nearer the real one than the gap without."], "caution": "Some of these results are doubtful; see the notes after them.", "structure": {"cell": {"a": 6.169, "c": 11.95}, "sites": [["Rb", "4a", 0, 0, 0.25], ["Au", "4d", 0, 0.5, 0], ["F", "16l", 0.1577, 0.6577, 0.1135]], "relaxed_in": "r²SCAN", "starting_structure": "a measured one from the Crystallography Open Database"}, "values": {"infrared_active_lines": 8, "strongest_line_cm-1": 583, "its_intensity_km_per_mol": 321, "total_intensity_km_per_mol": 759, "highest_polar_longitudinal_frequency_cm-1": 632, "lines": [{"frequency_cm-1": 30, "symmetry": "Eg", "relative_intensity": null, "raman_active": true, "kinetic_energy": "F 93%", "motion": "turns AuF₄ groups"}, {"frequency_cm-1": 50, "symmetry": "Eu (⊥ c)", "relative_intensity": 3, "raman_active": false, "kinetic_energy": "Au 67%, F 24%", "motion": "shifts AuF₄ groups"}, {"frequency_cm-1": 53, "symmetry": "B1u", "relative_intensity": null, "raman_active": false, "kinetic_energy": "Au 73%, F 27%", "motion": "shifts AuF₄ groups"}, {"frequency_cm-1": 64, "symmetry": "A2g", "relative_intensity": null, "raman_active": false, "kinetic_energy": "Rb 83%, F 17%"}, {"frequency_cm-1": 93, "symmetry": "Eu (⊥ c)", "relative_intensity": 7, "raman_active": false, "kinetic_energy": "Rb 65%, Au 32%"}, {"frequency_cm-1": 97, "symmetry": "Eg", "relative_intensity": null, "raman_active": true, "kinetic_energy": "Rb 86%"}, {"frequency_cm-1": 104, "symmetry": "A2u (∥ c)", "relative_intensity": 11, "raman_active": false, "kinetic_energy": "Rb 76%, Au 17%"}, {"frequency_cm-1": 118, "symmetry": "B1g", "relative_intensity": null, "raman_active": true, "kinetic_energy": "F 100%", "motion": "turns AuF₄ groups"}, {"frequency_cm-1": 129, "symmetry": "Eg", "relative_intensity": null, "raman_active": true, "kinetic_energy": "F 93%", "motion": "turns AuF₄ groups"}, {"frequency_cm-1": 151, "symmetry": "A2g", "relative_intensity": null, "raman_active": false, "kinetic_energy": "F 83%, Rb 17%", "motion": "turns AuF₄ groups"}, {"frequency_cm-1": 202, "symmetry": "B2g", "relative_intensity": null, "raman_active": true, "kinetic_energy": "F 100%", "motion": "bends AuF₄ groups"}, {"frequency_cm-1": 209, "symmetry": "A1g", "relative_intensity": null, "raman_active": true, "kinetic_energy": "F 100%", "motion": "bends AuF₄ groups"}, {"frequency_cm-1": 214, "symmetry": "B2u", "relative_intensity": null, "raman_active": false, "kinetic_energy": "F 100%", "motion": "bends AuF₄ groups"}, {"frequency_cm-1": 234, "symmetry": "A2u (∥ c)", "relative_intensity": 2, "raman_active": false, "kinetic_energy": "F 90%", "motion": "bends AuF₄ groups"}, {"frequency_cm-1": 235, "symmetry": "A1u", "relative_intensity": null, "raman_active": false, "kinetic_energy": "F 100%", "motion": "bends AuF₄ groups"}, {"frequency_cm-1": 243, "symmetry": "Eu (⊥ c)", "relative_intensity": 19, "raman_active": false, "kinetic_energy": "F 84%, Au 15%", "motion": "bends AuF₄ groups"}, {"frequency_cm-1": 244, "symmetry": "B1u", "relative_intensity": null, "raman_active": false, "kinetic_energy": "F 90%", "motion": "bends AuF₄ groups"}, {"frequency_cm-1": 249, "symmetry": "Eu (⊥ c)", "relative_intensity": 6, "raman_active": false, "kinetic_energy": "F 86%", "motion": "bends AuF₄ groups"}, {"frequency_cm-1": 553, "symmetry": "Eg", "relative_intensity": null, "raman_active": true, "kinetic_energy": "F 100%", "motion": "stretches Au–F antisymmetrically"}, {"frequency_cm-1": 579, "symmetry": "B1u", "relative_intensity": null, "raman_active": false, "kinetic_energy": "F 83%, Au 17%", "motion": "stretches Au–F antisymmetrically"}, {"frequency_cm-1": 579, "symmetry": "A1g", "relative_intensity": null, "raman_active": true, "kinetic_energy": "F 100%", "motion": "stretches Au–F symmetrically"}, {"frequency_cm-1": 582, "symmetry": "B2g", "relative_intensity": null, "raman_active": true, "kinetic_energy": "F 100%", "motion": "stretches Au–F symmetrically"}, {"frequency_cm-1": 583, "symmetry": "Eu (⊥ c)", "relative_intensity": 100, "raman_active": false, "kinetic_energy": "F 82%, Au 18%", "motion": "stretches Au–F antisymmetrically"}, {"frequency_cm-1": 587, "symmetry": "A2u (∥ c)", "relative_intensity": 88, "raman_active": false, "kinetic_energy": "F 82%, Au 18%", "motion": "stretches Au–F antisymmetrically"}]}, "ground_state": {"method": "r²SCAN", "program": "dft", "energy_above_hull_meV_per_atom": 0, "magnetic_order": "none"}, "notes_on_the_results": {"notes": ["The second strongest line, at 587 cm⁻¹, is 88% as strong as the strongest, so a small error could make them change places.", "The Born charges, as means over directions and each element's atoms, are 1.33 for Rb, 2.09 for Au and −0.85 for F. A line's dipole needn't follow from the mean Born charges, since their principal values run from 0.99 to 2.78 for Au and from −1.61 to −0.44 for F."]}, "run_times": {"this_property": ["r²SCAN DFPT Γ-point phonons, permittivity and Born charges with their ground state (12 atoms, 36 k-points, further k-points of its own for the field's response): 21 s on 16 vCPUs (AMD EPYC)."]}}